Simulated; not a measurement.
{"formula": "Ge(SO3)2", "space_group": "P2_1/c", "property": "point defect", "of": {"defect": "Ge vacancy"}, "method": {"name": "r²SCAN supercell at one k-point, searched from several starting structures in PBEsol, corrected for its size, and set against HSE06's band edges", "program": "VASP 6.6.1, with our DFT code for the band edges and the permittivity, and pydefect 0.10.1 for the correction"}, "notes": ["Charges from +4 to −4 were calculated, in a supercell of 72 atoms whose images lie 9.8 Å apart. There, at one mean-value k-point, away from Γ, VASP relaxed 77 defect structures with PBEsol, and then, with r²SCAN, the best at each charge that the defect held. A relaxation stops, often at its first step in the second functional, once it is predicted to gain under 4 meV more in the first or 8 meV in the second, and that gain is counted. One that runs out of steps may have up to 50 meV left. The size correction (after Kumagai and Oba) uses a static permittivity of 6.0 to 8.7 by axis.", "Each charge's spin was chosen at a k-point that splits degenerate levels, and in PBEsol unless another came close there, so a higher one may be the true one. Only the nearest neighbours are listed, so longer bonds may be left out.", "The remaining notes are on the crystal's structure and ground state.", "The gap in r²SCAN is typically 20 to 30% too narrow, by our tests."], "caution": "Some of these results are doubtful; see the notes after them.", "structure": {"cell": {"a": 4.907, "b": 6.643, "c": 8.67, "beta": 123.88}, "sites": [["Ge", "2a", 0, 0, 0], ["S", "4e", 0.32, 0.1866, 0.8086], ["O", "4e", 0.206, 0.0934, 0.2457], ["O", "4e", 0.2771, 0.1717, 0.9733], ["O", "4e", 0.3035, 0.7152, 0.5857]], "relaxed_in": "r²SCAN", "starting_structure": "a guess, made by putting other elements into another crystal's structure, and relaxing or resizing it with learned potentials"}, "values": {"stable_charges": null, "transition_levels": null, "formation_energy_with_fermi_level_at_valence_band_top_eV": null, "formation_energy_with_fermi_level_in_mid_gap_eV": null}, "ground_state": {"method": "r²SCAN", "program": "our DFT code", "energy_above_hull_meV_per_atom": 32, "magnetic_order": "none"}, "notes_on_the_results": {"notes": ["The band edges are HSE06's, by our DFT code, 5.1 eV apart. Aligned by the mean electrostatic potential, HSE06's valence-band top lies 0.72 eV below r²SCAN's, and its conduction-band bottom 0.35 eV above r²SCAN's, whose gap is 4.00 eV with the supercell's settings. Unless it is said below, a deep level stays put while those edges move, so its depth changes by that edge's shift.", "The defect's levels aren't settled, since at a charge of +4 the whole cell rearranged. Started from the same rearrangement, the perfect supercell gains nothing that matters in PBEsol, so the rearrangement is the defect's own, and reaches too far for this cell.", "The study goes on without counting those runs of the defect, so none of the numbers below is settled. As the Fermi level rises through the gap, the defect's charge goes from +3 to +2, then +1, then −1, then −2, then −3, then −4. (+3/+2) lies 0.38 eV above the valence-band top and 4.69 eV below the conduction-band bottom. (+2/+1) lies 1.13 eV above the valence-band top and 3.94 eV below the conduction-band bottom. (+1/−1) lies 2.72 eV above the valence-band top and 2.35 eV below the conduction-band bottom. It takes more than one electron at once (negative U), and there the charge 0 lies 0.51 eV higher. (−1/−2) lies 2.73 eV above the valence-band top and 2.34 eV below the conduction-band bottom. (−2/−3) lies 3.31 eV above the valence-band top and 1.76 eV below the conduction-band bottom. (−3/−4) lies 4.43 eV above the valence-band top and 0.63 eV below the conduction-band bottom.", "At a charge of −4, its 6 nearest O (at first 1.89 Å away) move about 0.35 Å outwards. At a charge of −3, with one unpaired electron and 55% of the atoms' spin on one S, one O atom nearby moves 2.5 Å, and then has 1 S at 1.42 Å. At a charge of −2, one O atom nearby moves 2.4 Å, and then has 1 S at 1.42 Å. At a charge of −1, with one unpaired electron and 90% of the atoms' spin on one S and three O, one O atom nearby moves 2.4 Å, and then has 1 S at 1.42 Å. At a charge of +1, with one unpaired electron and 60% of the atoms' spin on one S, one O atom nearby moves 2.5 Å, and then has 1 S at 1.42 Å, while 4 other O atoms move 1.6 to 2.1 Å.", "Formation energy, not settled: 4.36 eV with the Fermi level in mid-gap (0.31 eV at the valence-band top and −2.54 eV at the conduction-band bottom), under the conditions of growth that favour the defect most, with a chemical potential, counted from the element at 0 K, of −2.19 eV for Ge, in equilibrium with elemental S, solid GeO₂ from the Materials Project and solid Ge(SO₄)₂ from our own calculations. Where the energy is below zero, the defect would form until it had moved the Fermi level. These energies put the crystal 32 meV per atom above its competing phases of other formulas, so it is taken as level with them, which narrows the chemical potentials' range or fixes them.", "At a charge of −2 the defect can capture a hole from the valence-band top, which frees 2.73 eV. Its luminescence isn't settled, since its levels aren't, so these numbers are only for information. The atoms then move, by 2.5 amu^½ Å in mass-weighted distance, and give 0.68 eV to phonons, so the emission peaks at 2.05 eV. Of that relaxation, 0.29 eV is the correction for the cell's size, mostly for the ions' polarisation beyond it. The motion and its forces are only those within the cell. By the forces that set off that motion, the phonons' mean energy is 55 meV, and so the Huang–Rhys factor is 12. That makes the band 0.45 eV wide at half its height in the cold, and 0.51 eV at 300 K. The two states' parabolas cross 1.6 eV up, which is the classical barrier to capture without light. Any error in HSE06's gap passes into these energies.", "At a charge of +4 and +2 at least one starting structure didn't settle, or rearranged the whole cell, and is left out. At a charge of −2 or above, the vacancy's holes can bond the anions around it in many ways. So further starting structures brought those anions together, or moved one towards the empty site. The most promising new structures, if any, were also relaxed in r²SCAN, and count where it finds them clearly lower. A still lower one isn't ruled out. The spin isn't settled, since with three unpaired electrons the charge of −1 lies only about 0.02 eV higher than with one.", "These further numbers aren't settled. Another state at a charge of +4 isn't counted, since the whole cell rearranged. If it is counted, then by r²SCAN's own states, at +4, +3, +2, +1, 0, −1, −2, −3 and −4, the uncounted state at a charge of +4 misses being stable by 1.11 eV."], "on_the_method": {"known_error": "This sort of defect wasn't checked systematically, but donors' levels deeper than 0.1 eV were 0.4 eV from measured ones on average, and anion vacancies' 0.6 eV; formation energies were 0.5 eV off for Schottky and Frenkel pairs, nearly all in halides, and a like calculation of neutral oxygen vacancies was 0.8 eV off."}}, "run_times": {"this_property": ["Our DFT code, r²SCAN single point (18 atoms, 48 k-points): 13 s on 4 vCPUs (Intel Xeon).", "Our DFT code, HSE06 single point with band energies (18 atoms, 24 k-points, bands at 1 k-point): 39 s on 16 vCPUs (AMD EPYC).", "Our DFT code, r²SCAN single point with band energies (18 atoms, 72 k-points, bands at 4 k-points): 13 s on 4 vCPUs (AMD EPYC).", "Our DFT code, r²SCAN DFPT Γ-point phonons, permittivity and Born charges with their ground state (18 atoms, 48 k-points, further k-points of its own for the field's response): 35 s on 16 vCPUs (AMD EPYC).", "pydefect, finite-size charge corrections, 77 runs: 2 to 4 s each on 4 vCPUs, summing to 3.7 min.", "Its runs, timed or not, include those on the perfect crystal, and any on an element, but not those behind its hull of competing phases."]}}